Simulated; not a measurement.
{"formula": "CsCeCuS3", "space_group": "Cmcm", "property": "refractive index and optical absorption", "method": {"name": "r²SCAN+rVV10 by independent particles, moved to HSE06's gap, without excitons, local fields, phonons or spin–orbit coupling", "program": "dft", "known_error": "In our tests on 54 crystals with direct gaps over 1.2 eV, it missed the refractive index measured below the gap by 3% on average, while Abbe numbers were about a quarter too high, and absorption near the edge was often only half the measured."}, "notes": ["The onsets share the error of HSE06's gap. In our three tests on gaps that end in an empty f level, HSE06 without spin–orbit coupling lay 0 to 1.1 eV above the measured optical gap.", "Coordinates of k are in the reciprocal axes of the conventional cell.", "The remaining notes are on the crystal's structure and ground state.", "r²SCAN leaves the 4f electron of trivalent Ce at the Fermi level, which can make an insulator a metal. A partly filled 4f shell has several states in r²SCAN, and a calculation can end in one that is up to 0.1 eV per atom above the lowest.", "r²SCAN+rVV10 puts Cu's and Ag's filled d levels too high, so such a compound's gap is typically 0.6 to 1.1 eV too narrow, and can close."], "caution": "Some of these results are doubtful; see the notes after them.", "structure": {"cell": {"a": 4.023, "b": 15.088, "c": 10.41}, "sites": [["Cs", "4c", 0, 0.2606, 0.25], ["Ce", "4a", 0, 0, 0], ["Cu", "4c", 0, 0.5351, 0.25], ["S", "4c", 0, 0.9488, 0.25], ["S", "8f", 0, 0.3852, 0.5625]], "relaxed_in": "r²SCAN+rVV10", "starting_structure": "a calculated one from the Materials Project"}, "values": {"refractive_index_at_long_wavelengths": 2.46, "electronic_permittivity": 6.06, "refractive_index_at_589_nm": 3.08, "refractive_index_at_589_nm_by_polarisation": {"along a": 3.27, "along b": 2.4, "along c": 3.48}, "birefringence_at_long_wavelengths": 0.42, "birefringence_at_589_nm": 1.084, "abbe_number": null, "onset_of_direct_absorption_at_1_per_μm_eV": 1.99, "onset_above_band_gap_eV": 0.18, "onset_of_direct_absorption_at_10_per_μm_eV": 2.25, "direct_absorption_at_589_nm_per_μm": 3.8, "efficiency_of_an_ideal_solar_cell_0.5_μm_thick_by_direct_absorption_percent": 20.5}, "ground_state": {"method": "r²SCAN+rVV10", "program": "dft", "energy_above_hull_meV_per_atom": 0, "magnetic_order": "none"}, "notes_on_the_results": {"notes": ["Every transition is moved up by 1.09 eV, which makes the least direct gap 1.94 eV, as in HSE06. The band gap in HSE06 is 1.81 eV, and without phonons nothing is absorbed between the two.", "The transition across r²SCAN+rVV10's least direct gap, at the zone-boundary point k = (0, 1, 0), is forbidden or nearly so: its Kane energy 2|p|²/m is under 0.01 eV. The first transition at that point whose mean Kane energy is 1 eV or more lies 2.93 eV higher.", "Some polarisation reaches 1 per μm at 1.97 eV, and at 2.20 eV all of them do, a spread of 0.24 eV. By axis, it is first reached at 2.10 eV along a, 2.20 eV along b and 1.97 eV along c.", "Up to 9 eV, the mean ε₂, smoothed, has peaks of 5.3 at 2.6 eV, 6.8 at 5.5 eV and 6.1 at 8.2 eV.", "Light of 589 nm lies above the direct gap, so the index there is the real part of a complex one, which we haven't tested and which can change fast with the wavelength. The mean index rises by 0.2771 from 656 to 486 nm, for an Abbe number of 7.5, which doesn't count, since the crystal absorbs at or near those wavelengths.", "Sunlight (AM1.5G) offers 19.4 mA/cm² above the band gap of 1.81 eV, of which a film 500 nm thick on a mirror, with no reflection at its front, absorbs 14.8 by direct transitions. With only the radiative loss of a perfect absorber with that gap, a film's efficiency would be 20.5%. That is as uncertain as the absorption near the edge.", "The shift exceeds the gap that it corrects, so the strength of the absorption near the edge is uncertain. r²SCAN+rVV10 misplaces the f levels of Ce, so the transitions from or to them are unreliable.", "Spin–orbit coupling, which is left out, narrows the band gap by 0.09 eV, and may move the onsets by as much.", "The remaining notes are on the crystal's structure and ground state.", "Its Ce comes out tetravalent, with no moment, which is doubtful in a compound without N, O, F or Cl: in our tests Ce was trivalent in all 30 such compounds that had a gap and a measured structure, though most of their formulas ask for that. So the real crystal, if it exists, may have moments on Ce, and then a narrower gap or none, whatever the method's usual error."]}, "run_times": {"this_property": ["HSE06 single point with band energies (12 atoms, 81 k-points, bands at 6 k-points): 4.2 min on 16 vCPUs (AMD EPYC).", "r²SCAN+rVV10 single point with independent-particle optics, 2 runs (12 atoms, 120 k-points): 61 s (1 k-point for the optics, 43 empty bands) and 12 min (82 empty bands) on 4 vCPUs (AMD EPYC).", "Together these used 2.0 vCPU-hours."]}}